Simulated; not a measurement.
{"formula": "La3Cu4Zn4", "space_group": "Immm", "property": "optical response and colour of a metal", "method": {"name": "r²SCAN", "program": "dft", "known_error": "In our tests on 21 metals, its reflectance near 633 nm missed the measured one by 4 percentage points in the median, but by 19 to 28 in copper, TiN and AuAl₂, and in an earlier test by 38 in VN."}, "notes": ["The spectrum is that of independent particles, without local fields or spin–orbit coupling. The free electrons' damping isn't calculated, but taken as 0.1 eV. The transitions between bands are smeared by 0.1 eV, and their lifetimes, which would smooth peaks and dips, are left out.", "A reflectance is a flat surface's at normal incidence, and the colour is that of its mirror reflection in daylight. They and ε are means over polarisations. The film is free-standing and has that mean ε, and the sunlight is AM1.5G. The sphere is far smaller than the wavelength, and a value for a range is a mean over photon energy.", "r²SCAN puts the filled d bands of Cu too high, so any transitions from them begin too low, in a true metal by some tenths of an eV. r²SCAN misplaces the f levels of La, so the transitions from or to them are unreliable.", "The lowest plasmon is taken as the first energy at which ε₁ rises through zero with an ε₂ under 2, or under 5 if that zero is sharp. The strongest peak of energy loss can lie far higher. Over 8 eV ε₁ often grazes zero, so the plasmon can be many eV wide, and another zero could have counted. Its energy hasn't been tested against measurement."], "structure": {"cell": {"a": 3.981, "b": 4.259, "c": 26.199}, "sites": [["La", "2a", 0, 0, 0], ["La", "4j", 0.5, 0, 0.3496], ["Cu", "4i", 0, 0, 0.4519], ["Cu", "4j", 0.5, 0, 0.1951], ["Zn", "4i", 0, 0, 0.2511], ["Zn", "4j", 0.5, 0, 0.0984]], "relaxed_in": "r²SCAN", "starting_structure": "a calculated one from the Alexandria database"}, "values": {"unscreened_plasma_energy_of_free_electrons_eV": 4.27, "least_unscreened_plasma_energy_over_polarisations_eV": 3.55, "polarisation_of_plasmon_and_onset": "along a", "lowest_plasmon_eV": 12.11, "interband_onset_eV": null, "reflectance_percent": {"450 nm": 56, "550 nm": 61, "633 nm": 68, "650 nm": 70}, "permittivity_at_633_nm": {"ε1": -10, "ε2": 10}, "interband_ε2": {"0.5 eV": 124, "0.75 eV": 77, "1 eV": 43, "1.25 eV": 27, "1.5 eV": 17, "2 eV": 10, "3 eV": 6.8, "5 eV": 5.4}, "plasmonic_quality_−ε1/ε2_at_633_nm": 1.0, "colour_CIELAB": {"L*": 83, "a*": 1, "b*": 6, "C*": 6}, "sunlight_absorbed_by_an_opaque_piece_percent": 29, "daylight_through_a_10_nm_film_percent": 36, "width_of_hyperbolic_range_eV": 0.0, "absorption_of_a_small_sphere_in_water_um2_per_um3": {"400 to 700 nm": 28, "700 to 1350 nm": 3.5}, "mean_interband_ε2_from_800_to_2500_nm": 52}, "ground_state": {"method": "r²SCAN", "program": "dft", "energy_above_hull_meV_per_atom": 30, "magnetic_order": "none"}, "notes_on_the_results": {"notes": ["The free electrons' plasma energy is 4.27 eV (4.7 along a, 4.5 along b and 3.6 along c). The plasmon is given for light polarised along a, where the crystal conducts best. That polarisation's ε₁ first rises through zero at 5.11 eV, but with an ε₂ of 4.9 that is too damped to count as a plasmon. With such a loss a zero counts only if its width is under a fifth of its energy, and this one's width is 3.73 eV. The lowest zero that is sharp, or has little loss, is the plasmon at 12.11 eV.", "For light polarised along a, the ε₂ of the transitions between bands is already over 1 at 0.3 eV, the lowest energy that is looked at, so no onset is given. A clear window, in which it stays under 1 just above the plasmon, is looked for only where the plasmon lies under 5 eV.", "At 633 nm, depending on the polarisation, it reflects 68% along a, 71% along b and 66% along c, a contrast of 5 points.", "The absorption of a small sphere of it in water has no strong, clear peak between 0.5 and 5 eV, but rises to 77 μm² per μm³ by 5 eV. The sphere's plasmon needs ε₁ near −3.5 and a small ε₂.", "From 5.11 eV to 5.27 eV, ε₁ is negative for one polarisation and positive for another. But to count as hyperbolic it has to be larger in size than ε₂ in both, and no such range is 0.05 eV wide. Within that stretch it comes nearest at 5.20 eV, where ε is 0.14 + 5.4i along a, −0.78 + 5.9i along b and −1.3 + 5.5i along c."]}, "run_times": {"this_property": ["r²SCAN single point with independent-particle optics (11 atoms, 288 k-points, 183 bands, k·p interpolation between the k-points): 3.4 min on 4 vCPUs (AMD EPYC)."]}}